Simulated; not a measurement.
{"formula": "C14H8Cu2N6O", "space_group": "C2/c", "property": "point defect", "of": {"defect": "C vacancy", "site": ["C", "8f", 0.0482, 0.289, 0.4387]}, "method": {"name": "r²SCAN+rVV10 supercell at one k-point, searched from several starting structures in PBEsol, corrected for its size, and set against HSE06's band edges", "program": "VASP 6.6.1, with our DFT code for the band edges and the permittivity, and pydefect 0.10.1 for the correction"}, "notes": ["The remaining notes are on the crystal's structure and ground state.", "r²SCAN+rVV10 puts Cu's and Ag's filled d levels too high, so such a compound's gap is typically 0.6 to 1.1 eV too narrow, and can close."], "caution": "Some of these results are doubtful; see the notes after them.", "structure": {"cell": {"a": 9.617, "b": 15.542, "c": 9.269, "beta": 108.59}, "sites": [["Cu", "8f", 0.2116, 0.0508, 0.1653], ["C", "8f", 0.0065, 0.2029, 0.4224], ["C", "8f", 0.0482, 0.289, 0.4387], ["C", "8f", 0.0583, 0.3527, 0.1047], ["C", "8f", 0.1155, 0.2908, 0.7831], ["C", "8f", 0.2055, 0.004, 0.4858], ["C", "8f", 0.2043, 0.3282, 0.1619], ["C", "8f", 0.2361, 0.2408, 0.1701], ["O", "4e", 0, 0.7636, 0.25], ["N", "8f", 0.0754, 0.3713, 0.7713], ["N", "8f", 0.1337, 0.1781, 0.1306], ["N", "8f", 0.2067, 0.026, 0.3654], ["H", "8f", 0.0287, 0.4203, 0.0939], ["H", "8f", 0.0862, 0.1511, 0.4526], ["H", "8f", 0.163, 0.3066, 0.4843], ["H", "8f", 0.209, 0.1244, 0.8036]], "relaxed_in": "r²SCAN+rVV10", "starting_structure": "a measured one from the Crystallography Open Database"}, "values": {"host_band_gap_eV": 1.84, "stable_charges": [0, -1], "further_charges_may_be_stable": true, "transition_levels": [{"charges": "0/-1", "above_valence_band_eV": 0.52, "below_conduction_band_eV": 1.33}], "formation_energy_with_fermi_level_at_valence_band_top_eV": {"0": 2.44, "-1": 2.96, "-2": 5.73}, "formation_energy_with_fermi_level_in_mid_gap_eV": 2.04, "growth_for_these_energies": {"chemical_potentials_from_elements_at_0_K_eV": {"C": 0.0}, "in_equilibrium_with": ["the phases into which the crystal would decompose, in its place", "elemental C", "solid C₃H₆N₆"]}, "unpaired_electrons": {"0": 0, "-1": 1}}, "ground_state": {"method": "r²SCAN+rVV10", "program": "our DFT code", "energy_above_hull_meV_per_atom": 292, "magnetic_order": "none"}, "notes_on_the_results": {"notes": ["Charges from +2 to −2 were calculated, in a supercell of 124 atoms whose images lie 9.6 Å apart. There, at one mean-value k-point, away from Γ, VASP relaxed ten defect structures with PBEsol, and then, with r²SCAN+rVV10, the best at each charge that the defect held. A relaxation stops, often at its first step in the second functional, once it is predicted to gain under 4 meV more in the first or 8 meV in the second, and that gain is counted. One that runs out of steps may have up to 50 meV left. The size correction (after Kumagai and Oba) uses a static permittivity of 3.7 to 4.9 by axis. Of two sites it is on the one that is lowest at a charge of 0, by 1.29 eV in PBEsol. Its other charges were started only there, and on another site its levels may differ. Of the seven sites that C has, only three were calculated.", "Aligned by the mean electrostatic potential, HSE06's valence-band top lies 0.73 eV below r²SCAN+rVV10's, and its conduction-band bottom 0.31 eV above r²SCAN+rVV10's, whose gap is 0.81 eV with the supercell's settings. Unless it is said below, a deep level stays put while those edges move, so its depth changes by that edge's shift.", "At a charge of 0, one H atom nearby moves 1.2 Å, into the empty site, and then has 1 C at 1.09 Å, while one other H atom moves 0.8 Å away from the site. At a charge of −1, with one unpaired electron and 54% of the atoms' spin on one N, one Cu and one C, one H atom nearby moves 1.3 Å, and then has 1 C at 1.11 Å, while one other H atom moves 1.3 Å towards the site, and 4 atoms have between them formed 1 C–H bond of 1.11 Å and 1 C–C bond of 1.41 Å.", "By these energies the crystal can't form from H₂, N₂ and O₂ at 1000 K and 1 bar (−0.71 eV for H, −1.03 eV for N and −1.10 eV for O), so, of the growths that its competing phases allow, the one that needs the least of those gases is taken, whether or not it is the best. These energies put the crystal 292 meV per atom above its competing phases of other formulas, so it is taken as level with them, which narrows the chemical potentials' range or fixes them.", "At a charge of 0 the defect can capture an electron from the conduction-band bottom, which frees 1.33 eV. Its luminescence isn't settled, since with the atoms held the charge of −1 didn't stay on the defect, so these numbers are only for information. The atoms then rearrange, by 11.1 amu^½ Å in mass-weighted distance, and give 1.45 eV to phonons, which is more than that, so it gives off no light. An atom moves by 1.5 Å or more, so that distance is too long if a like site lies nearer. By the forces that set off that motion, the phonons' mean energy is 29 meV, and so the Huang–Rhys factor is 50. The two states' parabolas cross 0.00 eV up, which is the classical barrier to capture without light. Any error in HSE06's gap passes into these energies.", "It didn't settle on every site, so a lower one may have been missed.", "A separate search, for the crystal's neutral vacancies, which our DFT code relaxed from a learned potential's guesses, found this defect lower, with a formation energy at the valence-band top of 0.47 eV at a charge of 0, though perhaps on another site. So a stable charge or a level may be missing or wrong here.", "No growth is in equilibrium with so unstable a crystal. Its own atoms' chemical potentials are on average 0.29 eV higher than those that are used, and one element's may be many times that, which would shift the formation energies, but not the levels.", "At a charge of −2, where it isn't stable, the last carriers may be the band's own, which only so small a cell holds near the defect. The size correction reaches 1.5 eV, so the energy at a charge of −2 is less sure. The level (0/−1) lies inside r²SCAN's own valence band, and would leave the gap if it moved with that edge to HSE06's. Only the nearest neighbours are listed, so longer bonds may be left out.", "The remaining notes are on the crystal's structure and ground state.", "Its volume ends 5% smaller than in the measured structure from which it began. The calculation leaves out thermal and zero-point expansion."], "on_the_method": {"known_error": "This sort of defect wasn't checked systematically, but donors' levels deeper than 0.1 eV were 0.4 eV from measured ones on average, and anion vacancies' 0.6 eV; formation energies were 0.5 eV off for Schottky and Frenkel pairs, nearly all in halides, and a like calculation of neutral oxygen vacancies was 0.8 eV off."}}, "run_times": {"this_property": ["Our DFT code, r²SCAN single point, 2 runs (62 atoms): 11 s (18 k-points) and 20 s (4×4×4 k-mesh) on 16 vCPUs (AMD EPYC).", "Our DFT code, r²SCAN single point with band energies, 4 runs (62 atoms): from 13 s (30 k-points, bands at 4 k-points) to 33 s (32 k-points, bands at 78 k-points) on 16 vCPUs (AMD EPYC), summing to 87 s.", "Our DFT code, HSE06 single point with band energies (62 atoms, 3×3×3 k-mesh, bands at 4 k-points): 6.1 min on 32 vCPUs (Intel Xeon).", "Our DFT code, r²SCAN DFPT Γ-point phonons, permittivity and Born charges with their ground state (62 atoms, 32 k-points, further k-points of its own for the field's response): 7.9 min on 16 vCPUs (Intel Xeon).", "pydefect, finite-size charge corrections, 12 runs: 2 to 3 s each on 4 vCPUs, summing to 28 s.", "Its runs, timed or not, include those on the perfect crystal, and any on an element, but not those behind its hull of competing phases."]}}